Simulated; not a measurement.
{"formula": "HoCu2Si2", "space_group": "I4/mmm", "property": "optical response and colour of a metal", "method": {"name": "r²SCAN", "program": "our DFT code", "known_error": "In our tests on 21 metals, its reflectance near 633 nm missed the measured one by 4 percentage points in the median, but by 19 to 28 in copper, TiN and AuAl₂, and in an earlier test by 38 in VN."}, "notes": ["The spectrum is that of independent particles, without local fields or spin–orbit coupling. The free electrons' damping isn't calculated, but taken as 0.1 eV. The transitions between bands are smeared by 0.1 eV, and their lifetimes, which would smooth peaks and dips, are left out.", "A reflectance is a flat surface's at normal incidence, and the colour is that of its mirror reflection in daylight. They and ε are means over polarisations. The film is free-standing and has that mean ε, and the sunlight is AM1.5G. The sphere is far smaller than the wavelength, and a value for a range is a mean over photon energy. The dip is the lowest clear local minimum from 390 to 750 nm, and its place is only rough.", "r²SCAN puts the filled d bands of Cu too high, so any transitions from them begin too low, in a true metal by some tenths of an eV. The 4f electrons of Ho are held in the core, so every transition from or to them is missing.", "The lowest plasmon is taken as the first energy at which ε₁ rises through zero with an ε₂ under 2, or under 5 if that zero is sharp. The strongest peak of energy loss can lie far higher. Over 8 eV ε₁ often grazes zero, so the plasmon can be many eV wide, and another zero could have counted. Its energy hasn't been tested against measurement.", "The remaining notes are on the crystal's structure and ground state.", "Ho is calculated as trivalent, with its 4f electrons held in the core, so their moment and levels are left out. Its PAW file is pslibrary's, regenerated with an added f projector that was set by agreement with VASP."], "values": {"unscreened_plasma_energy_of_free_electrons_eV": 5.06, "least_unscreened_plasma_energy_over_polarisations_eV": 5.01, "polarisation_of_plasmon_and_onset": "none, as they are those of the mean ε", "lowest_plasmon_eV": 17.0, "interband_onset_eV": null, "reflectance_percent": {"450 nm": 48, "550 nm": 46, "633 nm": 54, "650 nm": 54}, "permittivity_at_633_nm": {"ε1": -0.21, "ε2": 20}, "dip_in_reflectance": {"wavelength_nm": 510, "reflectance_percent": 44}, "interband_ε2": {"0.5 eV": 23, "0.75 eV": 21, "1 eV": 18, "1.25 eV": 16, "1.5 eV": 20, "2 eV": 19, "3 eV": 15, "5 eV": 9.9}, "plasmonic_quality_−ε1/ε2_at_633_nm": 0.01, "colour_CIELAB": {"L*": 75, "a*": 6, "b*": 1, "C*": 6}, "sunlight_absorbed_by_an_opaque_piece_percent": 46, "daylight_through_a_10_nm_film_percent": 29, "width_of_hyperbolic_range_eV": 0.0, "absorption_of_a_small_sphere_in_water_um2_per_um3": {"400 to 700 nm": 15, "700 to 1350 nm": 6.4}, "mean_interband_ε2_from_800_to_2500_nm": 19}, "structure": {"cell": {"a": 3.94, "c": 9.904}, "sites": [["Ho", "2a", 0, 0, 0], ["Cu", "4d", 0, 0.5, 0.25], ["Si", "4e", 0, 0, 0.3821]], "relaxed_in": "r²SCAN", "starting_structure": "a calculated one from the Materials Project"}, "ground_state": {"method": "r²SCAN", "program": "our DFT code", "energy_above_hull_meV_per_atom": 0, "magnetic_order_without_4f_moments": "none"}, "notes_on_the_results": {"notes": ["The free electrons' plasma energy is 5.06 eV (5.1 across c and 5.0 along c). The mean ε₁ first rises through zero at 1.17 eV, but with an ε₂ of 17 that is too damped to count as a plasmon. The lowest zero that is sharp, or has little loss, is the plasmon at 17.00 eV.", "Up to 8 eV, the mean ε₂ of the transitions between bands has local peaks of 24 at 0.6 eV, 22 at 1.8 eV and 16 at 2.8 eV. It is already over 1 at 0.3 eV, the lowest energy that is looked at, so no onset is given. A clear window, in which it stays under 1 just above the plasmon, is looked for only where the plasmon lies under 5 eV.", "At 633 nm, by axis, ε is 0.15 + 19i across c and −0.94 + 20i along c.", "Between 0.5 and 5 eV, a small sphere of it in water absorbs with its most prominent peak at 1.19 eV, where its cross-section for each volume is 8.0 μm² per μm³ and ε is −3.1 + 10i for the polarisation that absorbs most. By 5 eV that cross-section has risen further, to 53. The sphere's plasmon needs ε₁ near −3.5 and a small ε₂.", "From 2.97 eV to 3.57 eV, ε₁ is negative for one polarisation and positive for another, and that is the widest of several such stretches. But to count as hyperbolic it has to be larger in size than ε₂ in both, and no such range is 0.05 eV wide. Within that stretch it comes nearest at 3.31 eV, where ε is 0.91 + 13i across c and −0.85 + 12i along c."]}, "run_times": {"this_property": ["Our DFT code, r²SCAN single point with independent-particle optics (5 atoms, 864 k-points, 29 empty bands): 2.8 min on 4 vCPUs (AMD EPYC)."]}}